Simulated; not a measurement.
{"formula": "BaTcO4Cl", "space_group": "C2/m", "property": "band gap", "method": {"name": "HSE06, without phonons or spin–orbit coupling, but for the values that name the coupling", "program": "dft", "known_error": "In our tests on 25 oxides of early transition metals to which it gave 2 to 4 eV, HSE06 missed the measured gap, mostly an edge of absorption, by 0.4 eV on average, and was usually too wide."}, "notes": ["HSE06's band edges were sought on its k-mesh, at points where the ground state's bands lie at or near their edges, and where its own levels pointed to a narrower gap. So a place that symmetry doesn't fix is usually taken from those bands, and is only rough.", "Coordinates of k are in the reciprocal axes of the conventional cell."], "values": {"band_gap_eV": 2.9, "gap_type": "indirect", "valence_top_at": "zone-boundary point k = (1, 0, 0)", "conduction_bottom_at": "zone-boundary point k = (0, 0, 0.5)", "least_direct_gap_eV": 3.07, "least_direct_gap_at": "near k = (0.29, 0.07, 0.11)", "band_gap_with_spin_orbit_eV": 2.9}, "structure": {"cell": {"a": 10.938, "b": 8.189, "c": 7.482, "beta": 103.16}, "sites": [["Ba", "4i", 0.2121, 0, 0.1394], ["Tc", "4i", 0.3674, 0, 0.7471], ["O", "4i", 0.2971, 0, 0.5193], ["O", "4i", 0.4738, 0, 0.2286], ["O", "8j", 0.1746, 0.3312, 0.1434], ["Cl", "4i", 0.0386, 0, 0.7645]], "relaxed_in": "r²SCAN", "starting_structure": "a calculated one from the Alexandria database"}, "ground_state": {"method": "r²SCAN", "program": "dft", "energy_above_hull_meV_per_atom": 47, "band_gap_eV": 2.08, "magnetic_order": "none"}, "notes_on_the_results": {"notes": ["Spin–orbit coupling doesn't change the gap in r²SCAN on this structure, and so is taken not to change HSE06's."]}, "run_times": {"this_property": ["HSE06 single point with band energies (14 atoms, 30 k-points, bands at 6 k-points): 27 s on 16 vCPUs (Intel Xeon).", "r²SCAN+SOC single point with band energies (14 atoms, 30 k-points, with a search for the band edges over many further k-points): 23 s on 16 vCPUs (Intel Xeon).", "Together these used 13 vCPU-minutes.", "Of these, the runs added for a study of the band edges with spin–orbit coupling (methods run: r²SCAN+SOC) used 6.1 vCPU-minutes.", "A calculation may also rest on runs that weren't added for it."]}}